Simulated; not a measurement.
{"formula": "LuFeBr", "space_group": "P-3m1", "property": "relaxed structure and formation energy", "method": {"name": "r²SCAN+rVV10", "program": "dft", "known_error": "On layered crystals in our tests, it missed measured formation enthalpies by 0.08 eV per atom and volumes by 1.9% on average. Its competing phases and elements may have used any of our builds. Put on one zero, their energies agreed within 0.13 meV per atom in nine of ten, but about one magnetic run in fifty ended in another state."}, "notes": ["A learned potential took the relaxation's first steps, and DFT finished it. No distortion of lower symmetry was looked for, except any that an order of spins or orbitals brings, so the crystal may be unstable against one.", "The hull is built from a list of measured and predicted phases of these elements, in the same method. Most of those were relaxed by a learned potential and then loosely by DFT, which in a few left the potential's cell as it was.", "In our tests the cohesive energies of 22 transition metals missed by 0.4 eV per atom on average, and a compound carries its elements' errors in proportion.", "The states at the Fermi level are averaged over about 0.1 eV.", "Our list of phases has no other structure of this formula, so none was compared.", "Without a U, r²SCAN+rVV10 can turn an insulating oxide or halide with moments into a metal.", "r²SCAN+rVV10 can give a metal moments that are too large, or that the real one lacks, and can choose the wrong order."], "caution": "Some of these results are doubtful; see the notes after them.", "structure": {"cell": {"a": 3.793, "c": 10.781}, "sites": [["Lu", "2c", 0, 0, 0.1784], ["Fe", "2d", "1/3", "2/3", 0.005], ["Br", "2d", "1/3", "2/3", 0.6482]], "relaxed_in": "r²SCAN+rVV10", "before_relaxation": {"source": "a calculated one from the Open Quantum Materials Database", "space_group": "P-3m1", "cell": {"a": 3.794, "c": 11.469}, "sites": [["Lu", "2c", 0, 0, 0.1675], ["Fe", "2d", "1/3", "2/3", 0.0072], ["Br", "2d", "1/3", "2/3", 0.6677]]}}, "values": {"formation_energy_eV_per_atom": -0.907, "energy_above_hull_meV_per_atom": 42, "cohesive_energy_eV_per_atom": 4.57, "band_gap_eV": 0.0, "states_at_fermi_level_per_eV_per_atom": 0.37, "unenhanced_sommerfeld_coefficient_mJ_per_K2_per_mol_of_atoms": 0.86, "density_g_per_cm3": 7.68, "volume_Å3_per_atom": 22.38, "magnetic_order": "ferromagnetic", "kind_of_order_is_decided_in_this_method": false, "net_moment_μB_per_formula_unit": 1.15, "dimensions_of_bonding": 2, "is_polar": false, "nearest_neighbours_Å": {"Fe–Fe": 2.19, "Lu–Br": 2.88, "Lu–Fe": 2.88}, "neighbours": {"Lu": "6 Fe (3 at 2.88 and 3 at 2.95 Å) and 3 Br at 2.88 Å", "Fe": "3 Fe at 2.19 Å and 6 Lu (3 at 2.88 and 3 at 2.95 Å)", "Br": "3 Lu at 2.88 Å [BrLu₃ trigonal pyramid]"}, "shortest_distances_of_other_pairs_Å": {"Lu–Lu": 3.79}, "lowest_mixture_of_other_formulas": [{"formula": "LuFe2", "space_group": "Fd-3m", "share_of_atoms": 0.5, "formation_energy_eV_per_atom": -0.066, "structure_is_from": "the Materials Project"}, {"formula": "LuBr3", "space_group": "C2/m", "share_of_atoms": 0.444, "formation_energy_eV_per_atom": -2.062, "structure_is_by_analogy": true}, {"formula": "Lu", "share_of_atoms": 0.056}], "energy_above_that_mixture_meV_per_atom": 42}, "notes_on_the_results": {"notes": ["Through its 3 Br, Lu shares corners with 6 Lu (Lu–Br–Lu 82°). That count leaves out Fe.", "The strongest bonds, judged by their lengths, form layers, and the shortest contact between those is Br–Br at 3.87 Å.", "The formation energy is relative to hcp Lu (ferromagnetic in r²SCAN+rVV10, unlike the real metal; the moments lower that metal by about 25 meV per Lu atom), ferromagnetic bcc Fe and solid Br₂.", "The magnetic order is undecided, since the lowest states are too close to rank with confidence."]}, "run_times": {"relaxation_and_ground_state": ["The learned potential PET-OMat, first guess at the structure, which DFT may not use (6 atoms): 8 s on 4 vCPUs (AMD EPYC).", "r²SCAN+rVV10 single point, 6 runs (6 atoms): from 13 s (72 k-points, spin-polarised) to 39 s (400 k-points, spin-polarised, light settings) on 4 vCPUs (Intel Xeon), summing to 2.3 min.", "r²SCAN+rVV10 single point, 11 runs (spin-polarised, light settings): from 8 s (12 atoms, 216 k-points) to 47 s (24 atoms, 144 k-points) on 16 vCPUs, summing to 3.8 min.", "r²SCAN+rVV10 relaxation, 7 runs (spin-polarised): from 8 s (6 atoms, 400 k-points, 7 steps) to 1.7 min (12 atoms, 405 k-points, 6 steps) on 16 vCPUs, summing to 4.3 min.", "r²SCAN+rVV10 single point (6 atoms, 432 k-points, spin-polarised, light settings): 5.5 min on 4 vCPUs (Intel Xeon).", "r²SCAN+rVV10 single point with band energies, 2 runs (6 atoms, 882 k-points, spin-polarised): 10 s (bands at 31 k-points) and 32 s (bands at 206 k-points) on 16 vCPUs.", "Together these used 2.9 vCPU-hours."]}}